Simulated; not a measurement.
{"formula": "BaWO4", "space_group": "Cmcm", "property": "electric field gradients and quadrupole couplings", "method": {"name": "r²SCAN", "program": "dft", "known_error": "In our tests on 74 crystals, 83 quadrupole couplings of various elements lay typically 10% from the measured ones, and within 25% four times in five, though small ones can be far off."}, "notes": ["The gradients are for atoms at rest. Vzz is the tensor's principal value of largest size. A coupling is the size of eQVzz/h, for the isotope's tabulated quadrupole moment Q (Stone, IAEA, INDC(NDS)-0833, 2021). A site's number counts its element's sites in the structure's order.", "Spin–orbit coupling is left out, which can move the gradients at and beside W. In our tests it moved some heavy elements' by next to nothing, and Bi's in Bi₂Se₃ by over half.", "We haven't compared a gradient at W with measurement, so the known error doesn't cover it.", "The remaining notes are on the crystal's structure and ground state.", "The gap in r²SCAN is typically 20 to 30% too narrow, by our tests."], "structure": {"cell": {"a": 3.955, "b": 14.457, "c": 5.939}, "sites": [["Ba", "4c", 0, 0.3605, 0.25], ["W", "4c", 0, 0.0953, 0.25], ["O", "4a", 0, 0, 0], ["O", "4c", 0, 0.5821, 0.25], ["O", "8f", 0, 0.1815, 0.0312]], "relaxed_in": "r²SCAN", "starting_structure": "a calculated one from the Materials Project"}, "values": {"sites": {"Ba": {"Vzz_1e21_V_per_m2": 7.92, "asymmetry": 0.06, "isotope": "137Ba", "quadrupole_coupling_size_MHz": 45.2, "highest_NQR_line_MHz": 22.6}, "W": {"Vzz_1e21_V_per_m2": 30.6, "asymmetry": 0.49}, "O1": {"Vzz_1e21_V_per_m2": 2.88, "asymmetry": 0.15, "Vzz_axis": "at 19° to its shortest bond (to W)", "isotope": "17O", "quadrupole_coupling_size_MHz": 1.78, "highest_NQR_line_MHz": 0.531}, "O2": {"Vzz_1e21_V_per_m2": 6.46, "asymmetry": 0.07, "Vzz_axis": "along a (towards a neighbouring W)", "isotope": "17O", "quadrupole_coupling_size_MHz": 4.0, "highest_NQR_line_MHz": 1.2}, "O3": {"Vzz_1e21_V_per_m2": 3.35, "asymmetry": 0.07, "Vzz_axis": "along a", "isotope": "17O", "quadrupole_coupling_size_MHz": 2.07, "highest_NQR_line_MHz": 0.621}}}, "ground_state": {"method": "r²SCAN", "program": "dft", "energy_above_hull_meV_per_atom": 109, "magnetic_order": "none"}, "notes_on_the_results": {"notes": ["By Löwdin's projections, O1's p orbital along the axis of Vzz holds 1.63 electrons, and the two across it 1.69 each on average; O2's p orbital along the axis of Vzz holds 1.56 electrons, and the two across it 1.70 each on average; O3's p orbital along the axis of Vzz holds 1.55 electrons, and the two across it 1.63 each on average. These counts move charge from anions to cations, so they compare only between sites with like neighbours, and to about 0.03 electron. In our tests an imbalance of under 0.2 electron followed the gradient poorly.", "The remaining notes are on the crystal's structure and ground state.", "The crystal lies 109 meV per atom above another structure of this formula, one from the Materials Project in space group I4_1/a."]}, "run_times": {"this_property": ["r²SCAN single point with electric field gradients (12 atoms, 240 k-points): 13 s on 4 vCPUs (AMD EPYC).", "r²SCAN single point (12 atoms, 240 k-points): 17 s on 4 vCPUs (AMD EPYC).", "Together these used 2.0 vCPU-minutes."]}}